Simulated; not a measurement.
{"formula": "Rb7Au4Br", "space_group": "Cm", "property": "plasma frequency and Fermi velocity", "method": {"name": "r²SCAN", "program": "The DFT code and BoltzTraP2 26.3.1", "known_error": "In our tests on 28 metals, its plasma frequencies missed the measured ones by 13% in the median and were mostly too high, most of all in the magnets Fe and FeSn, at 1.7 and 2.6 times the measured."}, "notes": ["BoltzTraP2 interpolated the bands from 841 irreducible k-points. The sums over the Fermi surface are at 300 K, without spin–orbit coupling. The plasma frequency is Drude's, unscreened. All electrons are taken to have one mean free path λ, which isn't calculated. Correlations that make electrons heavier are left out."], "values": {"plasma_frequency_eV": 1.73, "rms_fermi_velocity_1e5_m_per_s": 3.0, "resistivity_times_mean_free_path_1e-16_ohm_m2": 52.5, "lowest_plasma_frequency_eV": 0.89, "highest_plasma_frequency_eV": 2.63, "resistivity_times_mean_free_path_along_best_axis_1e-16_ohm_m2": 23.8, "resistivity_times_mean_free_path_along_worst_axis_1e-16_ohm_m2": 171}, "structure": {"cell": {"a": 16.513, "b": 4.7, "c": 14.515, "beta": 105.9}, "sites": [["Rb", "2a", 0, 0, 0], ["Rb", "2a", 0.0599, 0, 0.2981], ["Rb", "2a", 0.2608, 0, 0.8882], ["Rb", "2a", 0.3753, 0, 0.3994], ["Rb", "2a", 0.4757, 0, 0.7031], ["Rb", "2a", 0.6833, 0, 0.5785], ["Rb", "2a", 0.761, 0, 0.1459], ["Au", "2a", 0.0213, 0, 0.5341], ["Au", "2a", 0.4149, 0, 0.1368], ["Au", "2a", 0.6212, 0, 0.9226], ["Au", "2a", 0.7179, 0, 0.3617], ["Br", "2a", 0.8537, 0, 0.7767]], "relaxed_in": "r²SCAN", "starting_structure": "a calculated one from the Alexandria database"}, "ground_state": {"method": "r²SCAN", "program": "dft", "energy_above_hull_meV_per_atom": 65, "magnetic_order": "none"}, "notes_on_the_results": {"notes": ["The plasma frequency is 2.63 eV along b, 1.15 at 7° from a and 0.89 at 7° from the normal to the ab plane, with a root mean square of 1.73. On their own k-mesh, these sums have 0.58 states per eV and atom at the Fermi level.", "The resistivity times λ is 23.8 × 10⁻¹⁶ Ω m² along b, 108 at 6° from a and 171 at 6° from the normal to the ab plane, with a harmonic mean of 52.5."]}, "run_times": {"this_property": ["r²SCAN single point with band energies, 7 runs (12 atoms, 108 k-points): from 33 s (bands at 50 k-points) to 2.2 min (bands at 841 k-points) on 16 vCPUs (Intel Xeon), summing to 9.1 min.", "BoltzTraP2, band interpolation and Boltzmann transport, 4 runs (12 atoms, 4 bands): from 2 s (50 irreducible k-points) to 4 s (841 irreducible k-points) on 4 vCPUs (Intel Xeon), summing to 10 s.", "Together these used 2.4 vCPU-hours."]}}